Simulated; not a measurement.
{"formula": "Ni2NbSn", "space_group": "Fm-3m", "property": "sound speeds, the Debye temperature, and rough estimates of the thermal conductivity", "method": {"name": "Christoffel's equation for sound, starting from the crystal as relaxed in r²SCAN+D4", "program": "dft", "run_in": "r²SCAN+D4", "by_quantity": ["Debye temperature, longitudinal speed of sound, transverse speed of sound: r²SCAN+D4, from the elastic constants"], "in_general": "The elastic constants, from strained cells in the ground state's own method, give the speeds and the Debye temperature. Cahill's model gives the conductivity of a glass, and Slack's formula a rough one for the crystal, with no scattering calculated and the anharmonicity guessed from Poisson's ratio. In our test on 51 measured crystals, with r²SCAN's elastic constants, Slack's was typically off by a factor of 2.6, either way. The ground state's own program gives the stresses. Our own scripts fit the elastic constants to them, and apply the published formulas."}, "values": {"longitudinal_sound_speed_of_a_polycrystal_in_km/s": 5.21, "shear_sound_speed_of_a_polycrystal_in_km/s": 2.26, "Debye_mean_of_the_sound_speeds_in_km/s": 2.48, "highest_sound_speed_in_any_direction_in_km/s": 5.7, "lowest_sound_speed_in_any_direction_in_km/s": 1.45, "acoustic_impedance_of_a_polycrystal_in_MRayl": 49.3, "Debye_temperature_from_the_elastic_constants_in_K": 303, "least_lattice_thermal_conductivity_at_300_K_by_Cahill's_model_in_W/(m_K)": 0.82, "lattice_thermal_conductivity_at_300_K_by_Slack's_formula_in_W/(m_K)": null}, "structure": {"cell": {"a": 6.134}, "sites": [["Ni", "8c", 0.25, 0.25, 0.25], ["Nb", "4a", 0, 0, 0], ["Sn", "4b", 0.5, 0.5, 0.5]], "relaxed_in": "r²SCAN+D4", "starting_structure": "a measured one from the Crystallography Open Database"}, "notes_on_the_results": {"notes": ["Sound, from the elastic constants by the DFT code's r²SCAN+D4: in a polycrystal 5.21 km/s lengthwise and 2.26 in shear, from a bulk modulus of 193 GPa, a shear modulus of 48.3 GPa and a density of 9.47 g/cm³. Its acoustic impedance is 49.3 MRayl.", "The three waves' speeds in km/s are 4.81, 3.02 and 3.02 along a. Over all directions they range from 1.45 to 5.70.", "Debye temperature: 303 K, from a mean speed of 2.48 km/s, which is over the single crystal's directions and weights the slowest waves most.", "Cahill's model gives 0.82 W/(m K) at 300 K for the conductivity that its lattice would have as a glass, which is roughly the least that it could have.", "In r²SCAN+D4 it is a metal, whose electrons carry and scatter heat, so Slack's estimate is left out.", "A scan of these strained cells with the program dftd4 found no sharp step in D4."]}, "run_times": {"this_calculation": ["r²SCAN+D4 relaxation in a fixed cell for the elastic constants, 2 runs (4 atoms, 17×17×17 k-mesh): 12 s (1 step) and 28 s (3 steps) on 16 vCPUs (AMD EPYC).", "r²SCAN+D4 relaxation in a fixed cell for the elastic constants (4 atoms, 17×17×17 k-mesh, 1 step): 12 s on 4 vCPUs (Intel Xeon).", "dftd4, D4 dispersion coefficients under strain (4 atoms): 1 s on 4 vCPUs (Intel Xeon).", "Together these used 12 vCPU-minutes."]}}